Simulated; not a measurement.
{"formula": "Ba2MnO4", "space_group": "Pnma", "property": "magnetic ordering temperature, exchange couplings and magnons", "method": {"name": "r²SCAN+U (U = 1.7 eV on Mn) fit to collinear orders' energies, with a classical Monte Carlo", "program": "The DFT code and UppASD 6.0.2", "known_error": "On oxides and fluorides with a U it was mostly too low, and came within a quarter of the measured ordering temperature for 7 of 9 in our first test but only 1 of 11 in a second, where it gave 0.1 to 2 times the measured one, and it was far too high for a ferromagnetic iodide."}, "notes": ["The couplings are from the energies of collinear orders, with the relaxed crystal held. 21 runs were made, in cells of up to 56 atoms. The k-meshes have 12 to 24 points.", "The magnons are from linear spin-wave theory without anisotropy.", "The Curie–Weiss temperature is much rougher than an ordering temperature, and can have the wrong sign where couplings compete.", "A coupling's neighbours are the number of such pairs that an atom of its first site has, on average.", "With the same couplings, quantum spins S would have mean-field and Curie–Weiss temperatures (S + 1)/S times as large as these classical ones.", "With a U the couplings and magnons may still be too strong. Classical spins order too low, which can hide that in the temperature.", "The remaining notes are on the crystal's structure and ground state.", "In our tests on oxides, the gap in r²SCAN with a U missed measured ones by 0.5 eV on average, and was about as often too wide as too narrow.", "r²SCAN+U can choose the wrong magnetic order, or give one to a crystal that really has none."], "caution": "Some of these results are doubtful; see the notes after them.", "values": {"neel_temperature_K": 6.7, "mean_field_temperature_K": 20, "curie_weiss_temperature_K": -19, "model_keeps_the_order": true, "magnon_bandwidth_meV": 4.3, "fastest_magnon_speed_km_per_s": 1.9, "slowest_magnon_speed_km_per_s": 0.24, "mean_spins_with_what_they_induce_μB": {"Mn": 3.0}, "chief_couplings": [{"pair": "Mn–Mn", "distance_Å": 4.63, "neighbours": 2, "spins": "opposed", "J_meV": -0.25}, {"pair": "Mn–Mn", "distance_Å": 5.31, "neighbours": 2, "spins": "parallel", "J_meV": -0.19}, {"pair": "Mn–Mn", "distance_Å": 5.51, "neighbours": 2, "spins": "opposed", "J_meV": -2.26}, {"pair": "Mn–Mn", "distance_Å": 5.79, "neighbours": 2, "spins": "parallel", "J_meV": 0.07}, {"pair": "Mn–Mn", "distance_Å": 6.02, "neighbours": 4, "spins": "opposed", "J_meV": 0.02}, {"pair": "Mn–Mn", "distance_Å": 7.67, "neighbours": 2, "spins": "parallel", "J_meV": -0.09}, {"pair": "Mn–Mn", "distance_Å": 7.83, "neighbours": 2, "spins": "parallel", "J_meV": -0.06}, {"pair": "Mn–Mn", "distance_Å": 7.85, "neighbours": 4, "spins": "parallel", "J_meV": 0.16}, {"pair": "Mn–Mn", "distance_Å": 9.28, "neighbours": 4, "spins": "opposed", "J_meV": 0.0}]}, "structure": {"cell": {"a": 7.671, "b": 5.786, "c": 10.495}, "sites": [["Ba", "4c", -0.0003, 0.25, 0.1977], ["Ba", "4c", 0.1417, 0.25, 0.5826], ["Mn", "4c", 0.2119, 0.25, 0.9246], ["O", "4c", 0.3243, 0.25, 0.0789], ["O", "4c", 0.4831, 0.25, 0.6082], ["O", "8d", 0.2014, 0.5, 0.3582]], "relaxed_in": "r²SCAN+U (U = 1.7 eV on Mn)", "starting_structure": "a guess, made by putting other elements into another crystal's structure, and relaxing or resizing it with learned potentials"}, "ground_state": {"method": "r²SCAN+U", "program": "dft", "energy_above_hull_meV_per_atom": 89, "magnetic_order": "antiferromagnetic"}, "notes_on_the_results": {"notes": ["They are fitted to E = −Σ J e·e over pairs of unit vectors, so a positive J favours parallel spins. There are 9 couplings, out to 9.3 Å, which take in those of longer bonds. The fit misses the energies by 0.00 meV per spin, where those energies span 5.2 meV per spin.", "All of one atom's couplings add up to: Mn +5.05 meV. In such a sum each counts as positive where it favours this order. In the model, parallel spins lie 4.9 meV per spin above this order, with the structure held.", "In the model this order is stable against every small turn, so no spiral, canting or other order lies lower.", "In one direction its order has next to no stiffness, since its layers or chains are hardly coupled or since couplings cancel, and a lone layer or chain of such spins never quite orders. So the Monte Carlo's figure is only an estimate: the temperature at which the order spreads across the finite sample that was simulated, or across one of its layers. Whether and where the real crystal orders would depend on its anisotropy and on quantum fluctuations, which are left out.", "The remaining notes are on the crystal's structure and ground state.", "Another structure of this formula, one from the Materials Project in space group I4/mmm, lies 62 meV per atom below the crystal."]}, "run_times": {"this_property": ["r²SCAN+U single point, 3 runs (28 atoms, 24 k-points, spin-polarised): 37 to 61 s each on 4 vCPUs (Intel Xeon), summing to 2.3 min.", "r²SCAN+U single point, 18 runs (spin-polarised): from 13 s (28 atoms, 24 k-points) to 40 s (56 atoms, 12 k-points) on 16 vCPUs (Intel Xeon), summing to 8.4 min.", "UppASD, classical Heisenberg Monte Carlo temperature scan with the model's ground state and spin waves (4 spins and 48 couplings per cell, supercells of some thousands of spins): 27 s on 16 vCPUs (AMD EPYC).", "Together these used 2.5 vCPU-hours."]}}